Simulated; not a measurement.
{"formula": "Ba4PdGa4", "space_group": "P4_2/nmc", "property": "orbital make-up of the electronic states", "method": {"name": "r²SCAN, with Löwdin's projections of the states", "program": "our DFT code", "known_error": "In our tests on 61 crystals, our DFT code and VASP agreed within 0.05 eV on a centre and 1 point on a share nine times in ten, but another choice of orbitals often changes a share by 10 to 60% of itself, and typically moves a centre by 0.1 eV, or by 0.3 for an early metal's d and 0.7 for a metal's p."}, "notes": ["Our DFT code projects the states on free atoms' orbitals, made orthogonal by Löwdin's method, and our own script averages over energy, so counts and shares are approximate.", "A shell's centre is the mean energy of the middle 80% of its filled states, over all its element's atoms, and its marks are the means around their 10% and 90% points. Its count includes its share of the bonds, so a formally empty shell has one too.", "Energies are from the valence-band top, and states are counted down to −12 eV, or −17 for Ba 5p, Ga 4s and Ga 4p. A shell may have gaps between its marks, so its centre is a mean and needn't be a level. Weight in a distant band can pull a mark far out, and the centre too.", "The shares of the highest filled and the lowest empty state are means over any states that are degenerate with them. Those within 0.3 eV can differ, since a flatter band nearby can outweigh that state.", "The rest of the states lies in shells that aren't named, such as most elements' outer s, or in no orbital, as between the atoms. Most metals' empty p shells aren't projected on, so their neighbours' counts and shares take in part of that weight.", "The empty d shell of Ba is projected on for the shares, and not for the counts.", "The d shell of Ba is wide enough to take in part of the neighbours' states, so its weight in the filled states can be too high.", "These states are calculated without spin–orbit coupling, which would split Ba 5p.", "The remaining notes are on the crystal's structure and ground state.", "In an intermetallic compound, boride, carbide or silicide of a transition metal, the gap in r²SCAN can be too wide as well as too narrow."], "structure": {"origin_choice": 2, "cell": {"a": 9.425, "c": 6.553}, "sites": [["Ba", "8g", 0.25, 0.0432, 0.0829], ["Pd", "2a", 0.75, 0.25, 0.75], ["Ga", "8g", 0.25, 0.5985, 0.6115]], "relaxed_in": "r²SCAN", "starting_structure": "a calculated one from the Alexandria database"}, "values": {"filled_shells": {"Ba 5p": {"electrons_per_atom": 5.9, "centre_eV": -14.13, "lower_mark_eV": -14.6, "upper_mark_eV": -13.9}, "Pd 4d": {"electrons_per_atom": 9.4, "centre_eV": -3.16, "lower_mark_eV": -4.1, "upper_mark_eV": -2.6}, "Ga 4s": {"electrons_per_atom": 1.4, "centre_eV": -5.44, "lower_mark_eV": -8.3, "upper_mark_eV": -2.2}, "Ga 4p": {"electrons_per_atom": 2.7, "centre_eV": -1.71, "lower_mark_eV": -7.1, "upper_mark_eV": -0.3}}, "shares_within_0.3_eV_of_the_valence_band_top_percent": {"Ga 4p": 54, "Ba 5d": 32, "Pd 4d": 6, "Ga 4s": 2, "the rest": 6}, "shares_within_0.3_eV_of_the_conduction_band_bottom_percent": {"Ba 5d": 68, "Ga 4p": 15, "Pd 4d": 2, "Ga 4s": 1, "the rest": 14}, "shares_of_the_highest_filled_state_percent": {"Ga 4p": 55, "Ba 5d": 34, "Pd 4d": 8, "Ga 4s": 1, "the rest": 3}, "shares_of_the_lowest_empty_state_percent": {"Ba 5d": 80, "Ga 4p": 9, "Pd 4d": 1, "the rest": 10}}, "ground_state": {"method": "r²SCAN", "program": "our DFT code", "energy_above_hull_meV_per_atom": 50, "magnetic_order": "none"}, "notes_on_the_results": {"notes": ["The highest energy at which Ba 5p holds most of the states is −13.90 eV, and the next band begins 5.40 eV above that."]}, "run_times": {"this_property": ["Our DFT code, r²SCAN single point with density of states, 2 runs (18 atoms, 45 k-points, 324-point k-mesh for the density of states): 60 to 64 s each on 16 vCPUs (Intel Xeon).", "Of these, the runs added for the analysis of the shells (methods run: r²SCAN) used 16 vCPU-minutes.", "Of these, the runs added for the analysis of the band edges (methods run: r²SCAN) used 17 vCPU-minutes.", "A calculation may also rest on runs that weren't added for it."]}}